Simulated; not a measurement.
{"formula": "ScZrCS", "space_group": "P6_3mc", "property": "orbital make-up of the electronic states", "method": {"name": "r²SCAN, with Löwdin's projections of the states", "program": "our DFT code", "known_error": "In our tests on 61 crystals, our DFT code and VASP agreed within 0.05 eV on a centre and 1 point on a share nine times in ten, but another choice of orbitals often changes a share by 10 to 60% of itself, and typically moves a centre by 0.1 eV, or by 0.3 for an early metal's d and 0.7 for a metal's p."}, "notes": ["Our DFT code projects the states on free atoms' orbitals, made orthogonal by Löwdin's method, and our own script averages over energy, so counts and shares are approximate.", "A shell's centre is the mean energy of the middle 80% of its filled states, over all its element's atoms, and its marks are the means around their 10% and 90% points. Its count includes its share of the bonds, so a formally empty shell has one too.", "Energies are from the Fermi level, and states are counted down to −17 eV. A shell may have gaps between its marks, so its centre is a mean and needn't be a level. Weight in a distant band can pull a mark far out, and the centre too.", "Densities of states are of both spins, and are converged to about 5%, except beside narrow peaks and in dips. Those at the Fermi level are averaged over about 0.1 eV, so beside a steep edge they take in its tail.", "The rest of the states lies in shells that aren't named, such as most elements' outer s, or in no orbital, as between the atoms. Most metals' empty p shells aren't projected on, so their neighbours' counts and shares take in part of that weight.", "The d shell of Sc is wide enough to take in part of the neighbours' states, so its weight in the filled states and at the Fermi level can be too high."], "structure": {"cell": {"a": 3.432, "c": 12.069}, "sites": [["Sc", "2b", "1/3", "2/3", 0], ["Zr", "2b", "1/3", "2/3", 0.2964], ["C", "2a", 0, 0, 0.3965], ["S", "2b", "1/3", "2/3", 0.6477]], "relaxed_in": "r²SCAN", "starting_structure": "a calculated one from the Open Quantum Materials Database"}, "values": {"filled_shells": {"Sc 3d": {"electrons_per_atom": 1.8, "centre_eV": -3.07, "lower_mark_eV": null, "upper_mark_eV": -0.4}, "Zr 4d": {"electrons_per_atom": 2.8, "centre_eV": null, "lower_mark_eV": null, "upper_mark_eV": -0.7}, "C 2p": {"electrons_per_atom": 3.4, "centre_eV": -2.83, "lower_mark_eV": -4.1, "upper_mark_eV": -2.1}, "S 3p": {"electrons_per_atom": 4.7, "centre_eV": -4.74, "lower_mark_eV": -6.2, "upper_mark_eV": -2.8}}, "states_at_the_fermi_level_per_eV_per_atom": 0.39, "mean_states_per_eV_per_atom_in_ranges_from_the_fermi_level": {"−1.5 to 0 eV": 0.17, "−0.3 to 0 eV": 0.33, "0 to 0.3 eV": 0.43, "0 to 1.5 eV": 0.33}, "shares_at_the_fermi_level_percent": {"Zr 4d": 47, "Sc 3d": 38, "C 2p": 6, "S 3p": 5, "the rest": 5}, "states_at_the_fermi_level_per_eV_per_atom_of_its_element": {"Sc 3d": 0.59, "Zr 4d": 0.74, "C 2p": 0.097, "S 3p": 0.071}}, "ground_state": {"method": "r²SCAN", "program": "our DFT code", "energy_above_hull_meV_per_atom": 33, "magnetic_order": "none"}, "notes_on_the_results": {"notes": ["Part of Zr 4d lies far down, among the s bands, which pull its lower mark down to −9.5 eV, and can pull its centre too, which comes out at −3.70 eV, so neither is given as a value.", "Part of Sc 3d lies far down, among the s bands, which pull its lower mark down to −8.8 eV, so that isn't given as a value.", "Within 1.5 eV of the Fermi level the density of states, per eV and atom and averaged over about 0.1 eV, is highest (0.47) at +1.30 eV. Within 1.5 eV of the Fermi level it is lowest (0.024) at −1.30 eV."]}, "run_times": {"this_property": ["Our DFT code, r²SCAN single point with density of states (8 atoms, 432 k-points, 2,904-point k-mesh for the density of states): 58 s on 4 vCPUs (Intel Xeon)."]}}